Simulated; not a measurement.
{"formula": "Ag3VSe3S", "space_group": "R3m", "property": "point defect", "of": {"defect": "Se vacancy"}, "method": {"name": "HSE06 supercell at one k-point, with the atoms held where r²SCAN+rVV10 left them after a search in PBEsol, and corrected for its size", "program": "VASP 6.6.1, with our DFT code for the band gap and the permittivities, and pydefect 0.10.1 for the correction", "known_error": "Seven anion vacancies' levels were 0.5 eV from measured ones on average."}, "notes": ["Charges from +2 to 0 were calculated, in a supercell of 48 atoms whose images lie 10.3 Å apart. There, at one mean-value k-point, away from Γ, VASP relaxed five defect structures with PBEsol, and then, with r²SCAN+rVV10, the best at each charge that the defect held. A relaxation stops, often at its first step in the second functional, once it is predicted to gain under 4 meV more in the first or 8 meV in the second, and that gain is counted. One that runs out of steps may have up to 50 meV left. The size correction (after Kumagai and Oba) uses a static permittivity of 6.5 to 6.9 by axis.", "VASP then ran HSE06 on one of the defect's structures and on the perfect cell, with the atoms held. Those are the states that were stable in r²SCAN or might become so, and the hybrid hasn't tested any other charge. The valence-band top is the perfect cell's highest level, moved by r²SCAN's step from its k-point to the true top, and the gap of 1.5 eV is HSE06's by our DFT code.", "The remaining notes are on the crystal's structure and ground state.", "r²SCAN+rVV10 puts Cu's and Ag's filled d levels too high, so such a compound's gap is typically 0.6 to 1.1 eV too narrow, and can close."], "caution": "Some of these results are doubtful; see the notes after them.", "structure": {"cell": {"a": 8.378, "c": 10.852}, "sites": [["Ag", "9b", 0.1674, 0.8326, 0], ["V", "3a", 0, 0, 0.1655], ["Se", "9b", 0.1562, 0.8438, 0.2374], ["S", "3a", 0, 0, 0.9614]], "relaxed_in": "r²SCAN+rVV10", "starting_structure": "a calculated one from the Open Quantum Materials Database"}, "values": {"host_band_gap_eV": 1.55, "stable_charges": [0], "further_charges_may_be_stable": true, "transition_levels": []}, "ground_state": {"method": "r²SCAN+rVV10", "program": "our DFT code", "energy_above_hull_meV_per_atom": 92, "magnetic_order": "none"}, "notes_on_the_results": {"notes": ["The defect is neutral at every Fermi level, with no level found in the gap. No positive state was found to be stable in the gap. No negative state was found to be stable in the gap.", "Counting from the valence-band top, the study from r²SCAN+rVV10's energies, in the same gap, has no level in the gap.", "At a charge of 0, its nearest V (at first 2.40 Å away) moves about 0.2 Å outwards, and its 3 nearest Ag (at first 2.57 Å away) move about 0.85 Å inwards.", "No run was made at a negative charge, since the search stops where PBEsol shows no level of the defect's own for more electrons, so such a state isn't ruled out."]}, "run_times": {"this_property": ["Our DFT code, r²SCAN single point, 2 runs (8 atoms): 10 s (54 k-points) and 15 s (196 k-points) on 4 vCPUs (AMD EPYC).", "Our DFT code, r²SCAN single point with band energies, 3 runs (8 atoms, 108 k-points): from 9 s (bands at 8 k-points) to 44 s (bands at 26 k-points) on 4 vCPUs, summing to 85 s.", "Our DFT code, HSE06 single point with band energies (8 atoms, 80 k-points, bands at 3 k-points): 2.4 min on 16 vCPUs (Intel Xeon).", "Our DFT code, r²SCAN single point with band energies (8 atoms, 108 k-points, bands at 4 k-points): 11 s on 4 vCPUs (Intel Xeon).", "Our DFT code, r²SCAN DFPT Γ-point phonons, permittivity and Born charges with their ground state (8 atoms, 108 k-points, further k-points of its own for the field's response): 53 s on 16 vCPUs (Intel Xeon).", "pydefect, finite-size charge corrections, 3 runs: 3 s each on 4 vCPUs (AMD EPYC), summing to 9 s.", "Its runs, timed or not, include those on the perfect crystal, and the semilocal search for the defect's structures."]}}